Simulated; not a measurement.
{"formula": "BaY2PdSe4", "space_group": "Cmcm", "property": "lattice thermal conductivity", "of": {"temperature_K": 300}, "method": {"name": "harmonic phonons by finite displacements in r²SCAN+rVV10", "program": "Our DFT code for the forces and phonopy 4.13 for the interpolation, with our own scripts for the force constants and sums", "known_error": "In our tests of r²SCAN, 11 of 136 crystals with a measured structure had an imaginary mode, and in 7 crystals whose lowest mode was at 20i to 73i cm⁻¹, VASP's lay within 9 cm⁻¹ of it."}, "notes": ["Wavevectors q are in the reciprocal axes of the conventional cell. After ≡ comes the shortest equivalent one."], "caution": "The crystal's structure or ground state is in some doubt; see the notes after the results.", "structure": {"cell": {"a": 4.157, "b": 13.868, "c": 14.262}, "sites": [["Ba", "4c", 0, 0.1182, 0.25], ["Y", "8f", 0, 0.367, 0.0718], ["Pd", "4c", 0, 0.8439, 0.25], ["Se", "4a", 0, 0, 0], ["Se", "4c", 0, 0.4508, 0.25], ["Se", "8f", 0, 0.2706, 0.6082]], "relaxed_in": "r²SCAN+rVV10", "starting_structure": "a calculated one from the Alexandria database"}, "values": {"conductivity_W_per_m_K": null}, "ground_state": {"method": "r²SCAN+rVV10", "program": "our DFT code", "energy_above_hull_meV_per_atom": 50, "magnetic_order": "none"}, "notes_on_the_results": {"notes": ["No conductivity was calculated, since the Boltzmann equation needs every phonon to be real.", "There are imaginary modes at 2 of the 6 wavevectors that were calculated. The lowest calculated mode is 10i cm⁻¹ at the zone-boundary point q = (1, 0, 0) ≡ (0, 1, 0). It has 64% of its kinetic energy on Pd, 22% on Se and 10% on Ba, and moves the atoms mostly along a. Pd moves furthest. So the crystal would probably distort at 0 K, unless zero-point motion prevents it. Heat can make such a structure stable, which harmonic phonons can't show.", "The remaining notes are on the crystal's structure and ground state.", "At its size, the gap in r²SCAN+rVV10 is typically 20 to 40% too narrow, by our tests, and can be under half the real one."]}, "run_times": {"this_property": ["Our DFT code, r²SCAN+rVV10 single point, 71 runs: from 18 s (16 atoms, 192 k-points) to 5.8 min (32 atoms, 96 k-points) on 16 vCPUs, summing to 2.8 h.", "Our DFT code, r²SCAN DFPT permittivity and Born charges with their ground state (16 atoms, 96 k-points, further k-points of its own for the field's response): 4.1 min on 16 vCPUs (Intel Xeon).", "phonopy, phonon spectrum and thermal properties from given force constants (16 atoms): 4 s on 4 vCPUs (AMD EPYC).", "phonopy, phonon density of states from given force constants (16 atoms): 3 s on 4 vCPUs (AMD EPYC).", "Together these used 45 vCPU-hours."]}}